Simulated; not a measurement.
{"formula": "Rb3NaCu2Cl8", "space_group": "C2/m", "property": "effective masses", "method": {"name": "r²SCAN+rVV10 without spin–orbit coupling or phonons, as the bare bands' conductivity masses, averaged over each edge's carriers at 300 K", "program": "The DFT code and BoltzTraP2 26.3.1"}, "notes": ["A carrier's mass is the harmonic mean over directions.", "The distance to the next band is the least at one k-point, among the states within 0.1 eV of the edge.", "The moments are held in their order, which a real crystal may have lost at 300 K. Another order, even of nearly the same energy, can halve or double a heavy mass.", "Values are capped at 50 mₑ. A heavier mass is only rough, and the interpolation's noise can make it far too light.", "The remaining notes are on the crystal's structure and ground state.", "Without a U, the gap in r²SCAN+rVV10 of a compound with moments on an open d shell can be several times too narrow.", "r²SCAN+rVV10 can choose the wrong magnetic order, or give one to a crystal that really has none."], "caution": "Some of these results are doubtful; see the notes after them.", "values": {"electron_mass_mₑ": 7.9, "electron_masses_by_direction_mₑ": {"along b": 3.6, "along a": 10, "normal to the ab plane": "over 50"}, "electron_density_of_states_mass_mₑ": 6.3, "effective_density_of_conduction_states_at_300_K_per_cm3": 4e+20, "distance_to_the_next_conduction_band_of_its_spin_eV": 0.01, "hole_mass_mₑ": 2.4, "hole_masses_by_direction_mₑ": {"along b": 0.81, "along c": 36, "normal to the bc plane": "over 50"}, "hole_density_of_states_mass_mₑ": 5.5, "effective_density_of_valence_states_at_300_K_per_cm3": 3.3e+20, "distance_to_the_next_valence_band_of_its_spin_eV": 0.0}, "structure": {"cell": {"a": 12.068, "b": 7.181, "c": 9.054, "beta": 94.72}, "sites": [["Rb", "2a", 0, 0, 0], ["Rb", "4i", 0.3464, 0, 0.6245], ["Na", "2c", 0, 0, 0.5], ["Cu", "4i", 0.3194, 0, 0.2016], ["Cl", "4i", 0.1684, 0, 0.324], ["Cl", "4i", 0.351, 0, 0.9701], ["Cl", "8j", 0.0946, 0.2415, 0.6988]], "relaxed_in": "r²SCAN+rVV10", "starting_structure": "a calculated one from the Alexandria database"}, "ground_state": {"method": "r²SCAN+rVV10", "program": "dft", "energy_above_hull_meV_per_atom": 74, "magnetic_order": "antiferromagnetic"}, "notes_on_the_results": {"notes": ["Electrons: 3.64 mₑ along b, 10.3 along a and 120 normal to the ab plane, with a harmonic mean of 7.90. Their density-of-states mass, with all bands and valleys, is 6.32 mₑ. At the edge's own wavevector, the next band of its spin lies 0.05 eV higher. Among the states within 0.1 eV of the edge, that vertical distance falls to about 0.01 eV.", "Holes: 0.81 mₑ along b, 36.5 along c and 870 normal to the bc plane, with a harmonic mean of 2.38. Their density-of-states mass, with all bands and valleys, is 5.53 mₑ. At the edge's own wavevector, the next band of its spin lies 0.05 eV lower. Among the states within 0.1 eV of the edge, that vertical distance falls to zero.", "The gap of these bands, 0.42 eV, is well under HSE06's, 2.33, but HSE06 can overstate the gaps of such compounds, so either may be the nearer.", "The magnetic cell is twice as large as the crystal's primitive cell. That folds the bands, so the next band can be the same one, brought from another wavevector.", "The remaining notes are on the crystal's structure and ground state.", "The crystal's relaxation began in space group P-3m1 with 14 atoms in the primitive cell, and didn't keep that symmetry.", "Against the structure on which the magnetic orders were first compared, the lowest one's relaxation strains the crystal by up to 5.0% and shifts atoms by up to 0.23 Å."], "on_the_method": {"known_error": "We have no test on magnets or on bands as narrow as its electrons', whose masses depend strongly on the functional, and whose real carriers often hop as small polarons."}}, "run_times": {"this_property": ["r²SCAN+rVV10 single point with band energies, 6 runs (28 atoms, 72 k-points, spin-polarised): from 49 s (bands at 111 k-points) to 6.1 min (bands at 320 k-points) on 16 vCPUs, summing to 16 min.", "BoltzTraP2, band interpolation and Boltzmann transport (28 atoms, 12 bands, 367 irreducible k-points): 5 s on 4 vCPUs (AMD EPYC).", "Together these used 4.3 vCPU-hours."]}}